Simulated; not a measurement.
{"formula": "Zr2MnGe2", "space_group": "P4/mbm", "property": "Bader charges", "method": {"name": "r²SCAN, with Bader's analysis of the density", "program": "our DFT code", "known_error": "In our tests on over 100 crystals, our DFT code's and VASP's mean charges of an element differed by 0.01 e in the median, and by about 0.3 e at most, in perchlorates, where our DFT code's match a calculation with all the electrons."}, "notes": ["A Bader charge is not an oxidation state: in a salt it's usually smaller, and in an alloy it also counts how the atoms share the space.", "Our own script averages the atoms' charges, and gives any maximum of the density on a bond between two like atoms of a non-metal or metalloid to those atoms.", "Electrons between the atoms, as in an electride, count as an atom's unless the density has a maximum there.", "The remaining notes are on the crystal's structure and ground state.", "r²SCAN can give a metal moments that are too large, or that the real one lacks, and can choose the wrong order."], "caution": "The crystal's structure or ground state is in some doubt; see the notes after the results.", "values": {"mean_charges_e": {"Zr": 1.36, "Mn": 0.14, "Ge": -1.43}, "mean_basin_volumes_Å3": {"Zr": 15.5, "Mn": 16.2, "Ge": 21.4}}, "structure": {"cell": {"a": 6.765, "c": 3.934}, "sites": [["Zr", "4g", 0.1726, 0.6726, 0], ["Mn", "2b", 0, 0, 0.5], ["Ge", "4h", 0.3679, 0.8679, 0.5]], "relaxed_in": "r²SCAN", "starting_structure": "a calculated one from the Alexandria database"}, "ground_state": {"method": "r²SCAN", "program": "our DFT code", "energy_above_hull_meV_per_atom": 73, "magnetic_order": "ferromagnetic", "kind_of_order_is_decided_in_this_method": false}, "notes_on_the_results": {"notes": ["The remaining notes are on the crystal's structure and ground state.", "The magnetic order is undecided, since the lowest states are too close to rank with confidence."]}, "run_times": {"this_property": ["Our DFT code, r²SCAN single point with Bader charges (10 atoms, 504 k-points, spin-polarised): 37 s on 16 vCPUs (Intel Xeon)."]}}